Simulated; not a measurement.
{"formula": "Tl3AsS4", "space_group": "Pnma", "property": "relaxed structure and ground state", "method": {"name": "OFR2", "program": "VASP 6.6.1", "in_general": "The crystal is relaxed with density functional theory in VASP, a plane-wave PAW code, using OFR2, a meta-GGA functional that takes the density's Laplacian in place of the orbitals' kinetic energy, with spin. DFT starts from a learned potential's guess (PET-MAD or PET-OMat) where that lies near the starting structure, and from the starting structure too where the guess goes far. A few collinear magnetic orders are tried wherever a moment survives, and the relaxation keeps the starting symmetry unless such an order lowers it. All this is at 0 K, for perfectly ordered crystals, without zero-point energy, spin–orbit coupling, a Hubbard U or long-range dispersion forces. VASP gives the energies, forces and stresses, and our own optimiser moves the atoms and the cell, with the stress corrected for the finite cutoff. In our tests 14 of 17 magnets with up to four atoms gave a result, for 4 to 38 core-hours each, and most larger ones hadn't after three hours on 16 CPUs. Its stress missed its energy's slope by enough to move the volumes of elemental H, Mn and Fe by 4 to 5%, and its forces on Zr were noisy by up to 0.08 eV/Å. Two elements that it doesn't take here converged in it to energies that seem too low by over 0.1 eV per atom, and a compound could do the same.", "caveats": ["Spin–orbit coupling, which is left out, may narrow this gap. In our tests on 202 insulators with thallium, pooled over methods from PBE and r²SCAN to hybrids and G₀W₀, it took 0.15 eV off the gap in the median, and up to 1.0.", "In our tests this functional took one or more elements, which it isn't run on, to energies that seem too low by over 0.1 eV per atom. A compound could do the same."]}, "values": {"volume_Å3_per_atom": 27.14, "density_g_per_cm3": 6.24, "formation_energy_eV_per_atom": -0.337, "band_gap_eV": 1.52, "least_direct_gap_eV": 1.58, "magnetic_order": "none"}, "structure": {"cell": {"a": 8.907, "b": 10.747, "c": 9.074}, "sites": [["Tl", "4c", 0.1075, 0.25, 0.1095], ["Tl", "8d", 0.0664, 0.5504, 0.3053], ["As", "4c", 0.2188, 0.25, 0.5269], ["S", "4c", 0.1915, 0.25, 0.7681], ["S", "4c", 0.4941, 0.25, 0.0686], ["S", "8d", 0.1554, 0.5844, 0.965]], "relaxed_in": "OFR2", "starting_structure": "a measured one from the Crystallography Open Database", "before_relaxation": {"space_group": "Pnma", "cell": {"a": 8.894, "b": 10.855, "c": 9.079}, "sites": [["Tl", "4c", 0.1163, 0.25, 0.1094], ["Tl", "8d", 0.0612, 0.5494, 0.3042], ["As", "4c", 0.2193, 0.25, 0.5256], ["S", "4c", 0.194, 0.25, 0.7662], ["S", "4c", 0.496, 0.25, 0.068], ["S", "8d", 0.1557, 0.5869, 0.9646]]}}, "measured": ["Measured at an unlisted temperature: a = 8.894 Å, b = 10.855 Å and c = 9.079 Å (Wilson et al., American Mineralogist 78, 1096, 1993; COD 9001566). The relaxed volume is 0.9% smaller. In the measured cell, the relaxed fractional coordinates put every atom within 0.08 Å of its measured place."], "notes_on_the_results": {"notes": ["Relaxed Tl₃AsS₄: space group Pnma, 32 atoms in the primitive cell, 27.14 Å³ per atom, 6.24 g/cm³", "Neighbours: Tl1 has 5 S at 3.02 to 3.46 Å and 2 Tl at 3.70 Å [2 more S at 3.85 Å]. Tl2 has 7 S at 3.06 to 3.48 Å and 1 Tl at 3.70 Å. As has 4 S (3 at 2.18 and 1 at 2.20 Å) [AsS₄ tetrahedron]. S1 has 1 As at 2.20 Å and 5 Tl (2 at 3.06, 1 at 3.19 and 2 at 3.21 Å). S2 has 1 As at 2.18 Å and 6 Tl at 3.09 to 3.48 Å. S3 has 1 As at 2.18 Å and 4 Tl at 3.02 to 3.47 Å. The shortest Tl–As distance is 3.66 Å.", "Formation energy: −0.337 eV per atom, from hcp Tl (space group P6_3/mmc), grey As (space group R-3m) and orthorhombic S₈ (space group Fddd).", "Magnetism: no moments survive from a start with parallel spins.", "Band gap (OFR2): 1.52 eV, indirect, from the zone-boundary point k = (0, 0, 0.5) to a point near k = (0.25, 0, 0). The least direct gap is 1.58 eV, at a point near k = (0, 0, 0.22). Spin–orbit coupling, which is left out, may narrow this gap. In our tests on 202 insulators with thallium, pooled over methods from PBE and r²SCAN to hybrids and G₀W₀, it took 0.15 eV off the gap in the median, and up to 1.0. Here k is in the reciprocal axes of the conventional cell."]}, "run_times": {"this_calculation": ["The learned potential PET-MAD, first guess at the structure, which DFT may not use (32 atoms): 12 s on 4 vCPUs (Intel Xeon).", "VASP, OFR2 single point (32 atoms, 8 k-points, spin-polarised, light settings): 11 min on 16 vCPUs (AMD EPYC).", "The learned potential PET-OMat, finite-difference Hessian to precondition DFT's relaxation, 2 runs (32 atoms): 10 to 13 s each on 4 vCPUs (AMD EPYC).", "VASP, OFR2 relaxation (32 atoms, 8 k-points, 5 steps): 27 min on 16 vCPUs (AMD EPYC).", "VASP, OFR2 relaxation (32 atoms, 36 k-points, 3 steps): 37 min on 32 vCPUs (AMD EPYC).", "VASP, OFR2 single point with band energies (32 atoms, 3×3×3 k-mesh, bands at 96 k-points): 45 min on 16 vCPUs (AMD EPYC).", "Together these used 42 vCPU-hours."]}}